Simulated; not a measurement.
{"material": "RhBi on ZnO(0001)", "family": "contacts to zinc oxide and gallium oxide", "design": {"semiconductor": "ZnO", "face": "(0001)", "contact": "RhBi"}, "name": "RhBi on ZnO(0001)", "semiconductor": "ZnO", "semiconductor_face": "(0001)", "contact": "RhBi", "contact_structure": "relaxed from COD 9008914", "contact_space_group": "P6_3/mmc", "spin": "none, so any magnetic order is left out", "terminating_element": null, "segregated_element": null, "method": "Periodic cells of alternating semiconductor and contact, each with two interfaces and its own orientation of the contact, which takes the strain. The learned potential PET-MAD chose each cell's endings and arrangement. Our DFT code then relaxed all but the semiconductor's middle in r²SCAN (PAW, 480 eV). A barrier joins r²SCAN's Fermi level to the bulk's HSE06 band edges through the electrostatic potential in that middle, with spin–orbit coupling in the valence edge. It is the named face's, and the interface energy is the mean of that face's and the opposite one's. The interface energy is against the bulk semiconductor and the strained contact, whose strain energy is the learned potential's, at the chemical potentials given, which are in the middle of any range that is left free, and against the pure element for any added atoms. That with no reservoir has each cell at the potentials that favour it least, of those that the two crystals allow. A relaxation has settled once its forces are under 0.12 eV/Å and the next step promises under 0.03 eV, or once they are under 0.35 eV/Å and two steps have gained under 0.03 eV.", "check_against_measurements": {"summary": "This method failed its comparison with measurements on such contacts. Against published electron barriers of 28 contacts on ZnO and β-Ga₂O₃, it was 0.57 eV off (root mean square), and 0.28 eV too low on average. The difference between two contacts was 0.75 eV off, which is worse than the 0.25 eV of predicting none, as it makes barriers vary with the metal far more than measured ones do. Compounds and interface energies are unchecked. That comparison came before the search was made to favour stoichiometric faces, and a rerun of most of its cases was still worse than predicting none. The calculated gaps of ZnO and β-Ga₂O₃ are only 2.50 and 4.19 eV, against a measured 3.35 (as quoted in Allen's thesis, University of Canterbury, 2008) and 4.88 (as quoted by Mock et al., Physical Review B 96, 245205, 2017), so hole barriers are probably too low. So these values are this method's, and aren't known to be a real contact's.", "properties": {}}, "notes": ["on this polar face the barrier is rough, as the potential's slope in the semiconductor's middle is followed in a straight line to the face", "every interface is clean and at 0 K; the search lets the outer 3 to 4 Å of each crystal mix, which for a reactive metal can take up most or all of the contact, as that may be only 11 Å thick", "the search is short and can miss the lowest arrangement, and the barriers have no image lowering or band bending", "the k-mesh is shifted to leave out the zone's centre, so states at a band's very edge aren't sampled; a negative barrier means that the Fermi level lies in the band, and its size is rough", "VASP supplied the band edges' small steps from the k-mesh to the true extrema, and the spin–orbit shift", "in choosing the cells, any more or less O than a stoichiometric face has was priced at whichever end of the semiconductor's range of chemical potentials favours it least", "the search could add or remove outer atoms, so the element that meets the contact needn't be the one that usually ends this face"], "caution": "Some of these results are doubtful; see the notes after them.", "electron_barrier_eV": -0.59, "hole_barrier_eV": 3.09, "hse06_band_gap_eV": 2.5, "interface_energy_J_per_m2": 1.26, "interface_energy_with_no_reservoir_J_per_m2": 1.37, "values_are": "means over the cells", "cells_without_a_result": 0, "barrier_standard_error_eV": 0.19, "barrier_standard_error_is": "from the 0.27 eV by which such a contact's cells usually scatter", "chemical_potentials_against_the_elements_eV": {"Zn": -1.64, "O": -1.64, "Rh": -0.19, "Bi": -0.19}, "cells": [{"contact_face": "(10-10)", "contact_strains_percent": [4.6, -1.5], "area_angstrom2": 72.7, "formula": "Bi24O72Rh18Zn72", "electron_barrier_eV": -0.67, "hole_barrier_eV": 3.17, "interface_energy_J_per_m2": 1.33, "rough_electron_barrier_at_the_opposite_face_eV": 0.84, "k_mesh": [6, 2, 1], "largest_force_eV_per_angstrom": 0.105, "relaxation_settled": true, "thickest_mixed_layer_angstrom": 0.0, "contact_atoms": 42, "contact_atoms_over_3.6_angstrom_from_the_semiconductors": 31, "structure_from_the_learned_potential": {"lattice_angstrom": [[0.0, 5.61, 0.0], [-12.955, 0.0, 0.0], [0.042, 0.997, 37.298]], "species": ["Rh", "Rh", "Rh", "Rh", "Rh", "Rh", "Bi", "Bi", "Bi", "Bi", "Bi", "Bi", "O", "O", "O", "O", "O", "O", "O", "O", "Zn", "Zn", "Zn", "Zn", "Zn", "Zn", "Zn", "Zn", "O", "O", "O", "O", "O", "O", "O", "O", "Zn", "Zn", "Zn", "Zn", "Zn", "Zn", "Zn", "Zn", "O", "O", "O", "O", "O", "O", "O", "O", "Zn", "Zn", "Zn", "Zn", "Zn", "Zn", "Zn", "Zn", "O", "O", "O", "O", "O", "O", "O", "O", "Zn", "Zn", "Zn", "Zn", "Zn", "Zn", "Zn", "Zn", "O", "O", "O", "O", "O", "O", "O", "O", "Zn", "Zn", "Zn", "Zn", "Zn", "Zn", "Zn", "Zn", "O", "O", "O", "O", "O", "O", "O", "O", "Zn", "Zn", "Zn", "Zn", "Zn", "Zn", "Zn", "Zn", "O", "O", "O", "O", "O", "O", "O", "O", "Zn", "Zn", "Zn", "Zn", "Zn", "Zn", "Zn", "Zn", "Zn", "O", "O", "O", "O", "O", "Zn", "Zn", "O", "O", "O", "Zn", "Zn", "Zn", "Zn", "Zn", "Zn", "O", "O", "Zn", "Zn", "O", "O", "O", "O", "Zn", "O", "O", "Zn", "Zn", "Zn", "Zn", "Bi", "Bi", "Bi", "Bi", "Bi", "Bi", "Rh", "Rh", "Rh", "Rh", "Rh", "Rh", "Bi", "Bi", "Bi", "Bi", "Bi", "Bi", "Rh", "Rh", "Rh", "Rh", "Rh", "Rh", "Bi", "Bi", "Bi", "Bi", "Bi", "Bi"], "cartesian_positions_angstrom": [[-3.245, 4.838, -14.916], [-7.602, 1.984, -14.912], [-3.252, 2.042, -14.825], [-11.857, 1.985, -14.908], [-7.686, 4.845, -14.873], [-11.754, 4.848, -14.87], [-1.114, 0.64, -13.668], [-5.379, 0.635, -13.668], [-9.718, 0.62, -13.58], [-6.967, 3.419, -12.738], [-12.466, 3.431, -12.732], [-3.238, 3.488, -12.471], [-11.378, 2.873, -10.796], [-9.718, 0.058, -10.863], [-8.056, 2.874, -10.798], [-12.962, 5.584, -10.71], [-3.24, 5.46, -10.71], [-6.473, 5.588, -10.711], [-4.758, 2.779, -10.719], [-1.72, 2.777, -10.716], [-9.716, 1.915, -10.271], [-11.286, 4.792, -10.123], [-6.435, 1.816, -10.138], [-8.148, 4.793, -10.126], [-0.043, 1.813, -10.139], [-4.912, 4.669, -10.037], [-1.57, 4.667, -10.035], [-3.24, 1.664, -10.024], [-9.715, 1.899, -8.255], [-11.314, 4.697, -8.148], [-8.117, 4.698, -8.15], [-6.482, 1.878, -8.161], [-12.948, 1.876, -8.161], [-4.872, 4.658, -8.068], [-1.605, 4.657, -8.067], [-3.238, 1.823, -8.072], [-1.613, 2.778, -7.49], [-6.498, 5.618, -7.508], [-8.112, 2.821, -7.556], [-9.716, 0.055, -7.528], [-12.935, 5.617, -7.508], [-11.321, 2.82, -7.555], [-4.864, 2.779, -7.49], [-3.239, 5.56, -7.453], [-9.716, 0.018, -5.549], [-11.329, 2.81, -5.567], [-6.488, 0.004, -5.531], [-8.104, 2.811, -5.568], [-3.239, -0.011, -5.49], [-4.865, 2.797, -5.518], [0.01, 0.004, -5.53], [-1.613, 2.797, -5.518], [-11.326, 4.674, -4.914], [0.016, 1.873, -4.907], [-8.107, 4.674, -4.913], [-9.717, 1.881, -4.909], [-4.873, 4.67, -4.903], [-6.494, 1.873, -4.907], [-1.606, 4.67, -4.903], [-3.239, 1.867, -4.901], [-11.336, 4.675, -2.929], [0.0, 1.87, -2.929], [-8.097, 4.675, -2.929], [-9.716, 1.87, -2.929], [-4.858, 4.675, -2.929], [-6.478, 1.87, -2.929], [-1.619, 4.675, -2.929], [-3.239, 1.87, -2.929], [-9.716, 0.0, -2.296], [-11.336, 2.805, -2.296], [-6.478, 0.0, -2.296], [-8.097, 2.805, -2.296], [-3.239, 0.0, -2.296], [-4.858, 2.805, -2.296], [0.0, 0.0, -2.296], [-1.619, 2.805, -2.296], [-9.716, 0.0, -0.316], [-11.336, 2.805, -0.316], [-6.478, 0.0, -0.316], [-8.097, 2.805, -0.316], [-3.239, 0.0, -0.316], [-4.858, 2.805, -0.316], [0.0, 0.0, -0.316], [-1.619, 2.805, -0.316], [-11.336, 4.675, 0.316], [0.0, 1.87, 0.316], [-8.097, 4.675, 0.316], [-9.716, 1.87, 0.316], [-4.858, 4.675, 0.316], [-6.478, 1.87, 0.316], [-1.619, 4.675, 0.316], [-3.239, 1.87, 0.316], [-11.336, 4.675, 2.296], [0.0, 1.87, 2.296], [-8.097, 4.675, 2.296], [-9.716, 1.87, 2.296], [-4.858, 4.675, 2.296], [-6.478, 1.87, 2.296], [-1.619, 4.675, 2.296], [-3.239, 1.87, 2.296], [-9.716, 0.0, 2.929], [-11.336, 2.805, 2.929], [-6.478, 0.0, 2.929], [-8.097, 2.805, 2.929], [-3.239, 0.0, 2.929], [-4.858, 2.805, 2.929], [0.0, 0.0, 2.929], [-1.619, 2.805, 2.929], [-9.718, -0.006, 4.926], [-11.343, 2.811, 4.923], [-6.48, -0.001, 4.922], [-8.092, 2.81, 4.924], [-3.24, 0.006, 4.921], [-4.851, 2.799, 4.929], [0.001, -0.002, 4.922], [-1.629, 2.799, 4.929], [-11.341, 4.676, 5.525], [-0.005, 1.867, 5.511], [-8.095, 4.677, 5.523], [-9.718, 1.871, 5.486], [-4.856, 4.674, 5.5], [-6.475, 1.867, 5.512], [-1.625, 4.674, 5.501], [-3.24, 1.861, 5.55], [-9.718, 0.023, 8.081], [-0.001, 1.864, 7.517], [-6.479, 1.863, 7.52], [-1.627, 4.675, 7.5], [-4.853, 4.674, 7.498], [-9.719, 1.874, 7.485], [-11.331, 2.794, 8.078], [-8.107, 2.796, 8.07], [-11.344, 4.684, 7.54], [-8.092, 4.687, 7.539], [-3.241, 1.847, 7.575], [-0.031, -0.001, 8.106], [-6.45, -0.003, 8.107], [-1.607, 2.82, 8.087], [-4.874, 2.821, 8.09], [-3.242, 5.561, 8.143], [-9.719, 1.898, 10.859], [-8.123, 2.813, 10.076], [-11.323, 2.81, 10.085], [-11.346, 4.684, 10.532], [-8.097, 4.684, 10.536], [-0.045, 5.596, 10.13], [-6.439, 5.592, 10.13], [-1.613, 2.834, 10.1], [-4.876, 2.835, 10.108], [-3.249, 1.836, 10.473], [-3.247, 5.515, 10.165], [-9.72, 0.041, 10.125], [-12.992, 1.876, 10.718], [-6.458, 1.876, 10.702], [-1.618, 4.651, 10.922], [-4.874, 4.65, 10.941], [-7.765, 1.598, 13.082], [-11.645, 1.594, 13.095], [-3.118, 1.621, 13.166], [-1.085, 4.438, 13.946], [-5.327, 4.433, 13.952], [-9.686, 4.401, 14.002], [-7.541, 3.045, 15.295], [-7.511, 0.17, 15.303], [-11.816, 3.045, 15.308], [-3.203, 3.072, 15.34], [-11.866, 0.166, 15.318], [-3.215, 0.19, 15.345], [-5.378, 1.629, 16.417], [-9.682, 1.594, 16.441], [-1.032, 1.629, 16.432], [-7.518, 4.411, 17.723], [-11.847, 4.411, 17.734], [-3.206, 4.432, 17.759], [-9.683, 3.005, 18.857], [-1.045, 3.022, 18.872], [-5.369, 3.021, 18.864], [-9.682, 0.19, 18.875], [-1.05, 0.223, 18.863], [-5.363, 0.223, 18.854], [-7.523, 1.597, 19.977], [-11.841, 1.599, 19.98], [-3.207, 1.643, 20.007], [-9.684, 4.381, 21.306], [-1.032, 4.433, 21.276], [-5.377, 4.432, 21.27]]}, "structure_relaxed_in_r2scan": {"lattice_angstrom": [[0.0, 5.61, 0.0], [-12.955, 0.0, 0.0], [0.045, 1.126, 37.172]], "species": ["Rh", "Rh", "Rh", "Rh", "Rh", "Rh", "Bi", "Bi", "Bi", "Bi", "Bi", "Bi", "O", "O", "O", "O", "O", "O", "O", "O", "Zn", "Zn", "Zn", "Zn", "Zn", "Zn", "Zn", "Zn", "O", "O", "O", "O", "O", "O", "O", "O", "Zn", "Zn", "Zn", "Zn", "Zn", "Zn", "Zn", "Zn", "O", "O", "O", "O", "O", "O", "O", "O", "Zn", "Zn", "Zn", "Zn", "Zn", "Zn", "Zn", "Zn", "O", "O", "O", "O", "O", "O", "O", "O", "Zn", "Zn", "Zn", "Zn", "Zn", "Zn", "Zn", "Zn", "O", "O", "O", "O", "O", "O", "O", "O", "Zn", "Zn", "Zn", "Zn", "Zn", "Zn", "Zn", "Zn", "O", "O", "O", "O", "O", "O", "O", "O", "Zn", "Zn", "Zn", "Zn", "Zn", "Zn", "Zn", "Zn", "O", "O", "O", "O", "O", "O", "O", "O", "Zn", "Zn", "Zn", "Zn", "Zn", "Zn", "Zn", "Zn", "Zn", "O", "O", "O", "O", "O", "Zn", "Zn", "O", "O", "O", "Zn", "Zn", "Zn", "Zn", "Zn", "Zn", "O", "O", "Zn", "Zn", "O", "O", "O", "O", "Zn", "O", "O", "Zn", "Zn", "Zn", "Zn", "Bi", "Bi", "Bi", "Bi", "Bi", "Bi", "Rh", "Rh", "Rh", "Rh", "Rh", "Rh", "Bi", "Bi", "Bi", "Bi", "Bi", "Bi", "Rh", "Rh", "Rh", "Rh", "Rh", "Rh", "Bi", "Bi", "Bi", "Bi", "Bi", "Bi"], "cartesian_positions_angstrom": [[-3.24, 4.648, -14.954], [-7.418, 1.734, -14.83], [-3.243, 1.872, -14.869], [-12.017, 1.735, -14.825], [-8.084, 4.627, -14.943], [-11.357, 4.63, -14.939], [-1.195, 0.464, -13.665], [-5.286, 0.465, -13.662], [-9.716, 0.604, -13.418], [-7.075, 3.468, -12.797], [-12.364, 3.469, -12.793], [-3.243, 3.348, -12.492], [-11.381, 2.894, -10.801], [-9.717, 0.071, -10.852], [-8.054, 2.894, -10.802], [-12.952, 5.608, -10.688], [-3.24, 5.513, -10.663], [-6.483, 5.609, -10.688], [-4.768, 2.791, -10.715], [-1.714, 2.791, -10.716], [-9.718, 1.941, -10.261], [-11.295, 4.801, -10.106], [-6.437, 1.841, -10.144], [-8.139, 4.801, -10.106], [-0.044, 1.84, -10.145], [-4.901, 4.694, -10.06], [-1.58, 4.693, -10.06], [-3.24, 1.697, -9.982], [-9.717, 1.913, -8.251], [-11.311, 4.711, -8.133], [-8.123, 4.711, -8.133], [-6.487, 1.897, -8.157], [-12.948, 1.897, -8.158], [-4.875, 4.675, -8.072], [-1.604, 4.674, -8.072], [-3.24, 1.851, -8.036], [-1.606, 2.804, -7.487], [-6.494, 5.636, -7.518], [-8.112, 2.834, -7.552], [-9.717, 0.073, -7.52], [-12.94, 5.636, -7.518], [-11.322, 2.833, -7.553], [-4.873, 2.805, -7.487], [-3.239, 5.572, -7.465], [-9.717, 0.024, -5.539], [-11.328, 2.815, -5.56], [-6.49, 0.011, -5.531], [-8.106, 2.816, -5.56], [-3.239, -0.006, -5.489], [-4.868, 2.804, -5.507], [0.011, 0.011, -5.531], [-1.61, 2.804, -5.507], [-11.329, 4.681, -4.92], [0.016, 1.878, -4.912], [-8.104, 4.681, -4.92], [-9.717, 1.888, -4.911], [-4.873, 4.68, -4.91], [-6.494, 1.878, -4.912], [-1.606, 4.68, -4.91], [-3.239, 1.874, -4.911], [-11.336, 4.675, -2.929], [0.0, 1.87, -2.929], [-8.097, 4.675, -2.929], [-9.716, 1.87, -2.929], [-4.858, 4.675, -2.929], [-6.478, 1.87, -2.929], [-1.619, 4.675, -2.929], [-3.239, 1.87, -2.929], [-9.716, 0.0, -2.296], [-11.336, 2.805, -2.296], [-6.478, 0.0, -2.296], [-8.097, 2.805, -2.296], [-3.239, 0.0, -2.296], [-4.858, 2.805, -2.296], [0.0, 0.0, -2.296], [-1.619, 2.805, -2.296], [-9.716, 0.0, -0.316], [-11.336, 2.805, -0.316], [-6.478, 0.0, -0.316], [-8.097, 2.805, -0.316], [-3.239, 0.0, -0.316], [-4.858, 2.805, -0.316], [0.0, 0.0, -0.316], [-1.619, 2.805, -0.316], [-11.336, 4.675, 0.316], [0.0, 1.87, 0.316], [-8.097, 4.675, 0.316], [-9.716, 1.87, 0.316], [-4.858, 4.675, 0.316], [-6.478, 1.87, 0.316], [-1.619, 4.675, 0.316], [-3.239, 1.87, 0.316], [-11.336, 4.675, 2.296], [0.0, 1.87, 2.296], [-8.097, 4.675, 2.296], [-9.716, 1.87, 2.296], [-4.858, 4.675, 2.296], [-6.478, 1.87, 2.296], [-1.619, 4.675, 2.296], [-3.239, 1.87, 2.296], [-9.716, 0.0, 2.929], [-11.336, 2.805, 2.929], [-6.478, 0.0, 2.929], [-8.097, 2.805, 2.929], [-3.239, 0.0, 2.929], [-4.858, 2.805, 2.929], [0.0, 0.0, 2.929], [-1.619, 2.805, 2.929], [-9.717, 0.004, 4.921], [-11.343, 2.823, 4.917], [-6.484, 0.011, 4.916], [-8.092, 2.822, 4.917], [-3.24, 0.017, 4.912], [-4.854, 2.807, 4.92], [0.005, 0.011, 4.916], [-1.627, 2.807, 4.92], [-11.339, 4.688, 5.544], [-0.003, 1.88, 5.527], [-8.096, 4.688, 5.544], [-9.717, 1.884, 5.495], [-4.858, 4.685, 5.503], [-6.478, 1.879, 5.53], [-1.622, 4.684, 5.503], [-3.24, 1.874, 5.557], [-9.716, 0.061, 8.109], [0.001, 1.893, 7.521], [-6.483, 1.892, 7.524], [-1.624, 4.699, 7.484], [-4.857, 4.699, 7.485], [-9.718, 1.905, 7.479], [-11.324, 2.817, 8.123], [-8.113, 2.817, 8.125], [-11.343, 4.711, 7.547], [-8.092, 4.71, 7.546], [-3.241, 1.88, 7.561], [-0.038, 0.026, 8.134], [-6.444, 0.023, 8.137], [-1.609, 2.85, 8.118], [-4.872, 2.851, 8.118], [-3.24, 5.589, 8.15], [-9.715, 1.943, 10.988], [-8.127, 2.85, 10.113], [-11.308, 2.852, 10.111], [-11.336, 4.733, 10.531], [-8.1, 4.73, 10.546], [-0.041, 5.641, 10.14], [-6.438, 5.633, 10.143], [-1.612, 2.878, 10.116], [-4.869, 2.88, 10.116], [-3.244, 1.885, 10.524], [-3.238, 5.566, 10.131], [-9.716, 0.098, 10.132], [-12.986, 1.93, 10.742], [-6.448, 1.926, 10.736], [-1.623, 4.708, 10.961], [-4.85, 4.71, 10.969], [-7.637, 1.61, 13.155], [-11.75, 1.628, 13.148], [-3.164, 1.374, 13.183], [-1.153, 4.435, 13.87], [-5.237, 4.447, 13.877], [-9.678, 4.285, 13.982], [-7.795, 2.888, 15.485], [-7.324, 0.016, 15.248], [-11.569, 2.881, 15.491], [-3.184, 3.069, 15.205], [-12.019, 0.013, 15.229], [-3.234, 0.216, 15.578], [-5.411, 1.721, 16.371], [-9.678, 1.145, 16.397], [-0.997, 1.69, 16.371], [-7.501, 4.408, 17.721], [-11.856, 4.412, 17.714], [-3.196, 4.21, 17.721], [-9.681, 2.866, 18.497], [-0.983, 2.96, 18.902], [-5.41, 2.965, 18.913], [-9.677, 0.049, 19.022], [-1.138, 0.17, 18.688], [-5.258, 0.173, 18.673], [-7.517, 1.513, 19.882], [-11.834, 1.512, 19.886], [-3.199, 1.586, 19.925], [-9.677, 3.914, 21.119], [-0.964, 4.514, 21.194], [-5.432, 4.527, 21.19]]}}, {"contact_face": "(0001)", "contact_strains_percent": [3.8, 3.8], "area_angstrom2": 63.6, "formula": "Bi24O63Rh20Zn63", "electron_barrier_eV": -0.51, "hole_barrier_eV": 3.01, "interface_energy_J_per_m2": 1.18, "rough_electron_barrier_at_the_opposite_face_eV": 1.15, "k_mesh": [4, 4, 1], "largest_force_eV_per_angstrom": 0.095, "relaxation_settled": true, "thickest_mixed_layer_angstrom": 0.0, "contact_atoms": 44, "contact_atoms_over_3.6_angstrom_from_the_semiconductors": 35, "structure_from_the_learned_potential": {"lattice_angstrom": [[-1.619, 8.415, 0.0], [-6.478, -5.61, 0.0], [1.23, -1.528, 39.795]], "species": ["Bi", "Bi", "Bi", "Bi", "Rh", "Rh", "Rh", "Rh", "Bi", "Bi", "Bi", "Bi", "O", "O", "O", "O", "O", "O", "O", "Zn", "Zn", "Zn", "Zn", "Zn", "Zn", "Zn", "O", "O", "O", "O", "O", "O", "O", "Zn", "Zn", "Zn", "Zn", "Zn", "Zn", "Zn", "O", "O", "O", "O", "O", "O", "O", "Zn", "Zn", "Zn", "Zn", "Zn", "Zn", "Zn", "O", "O", "O", "O", "O", "O", "O", "Zn", "Zn", "Zn", "Zn", "Zn", "Zn", "Zn", "O", "O", "O", "O", "O", "O", "O", "Zn", "Zn", "Zn", "Zn", "Zn", "Zn", "Zn", "O", "O", "O", "O", "O", "O", "O", "Zn", "Zn", "Zn", "Zn", "Zn", "Zn", "Zn", "O", "O", "O", "O", "O", "O", "O", "Zn", "Zn", "Zn", "Zn", "Zn", "Zn", "Zn", "O", "O", "O", "O", "O", "O", "O", "Zn", "Zn", "Zn", "Zn", "Zn", "Zn", "Zn", "Zn", "O", "O", "O", "O", "O", "O", "O", "Zn", "Zn", "Zn", "Zn", "Zn", "Zn", "Bi", "Bi", "Bi", "Bi", "Rh", "Rh", "Rh", "Rh", "Bi", "Bi", "Bi", "Bi", "Rh", "Rh", "Rh", "Rh", "Bi", "Bi", "Bi", "Bi", "Rh", "Rh", "Rh", "Rh", "Bi", "Bi", "Bi", "Bi", "Rh", "Rh", "Rh", "Rh"], "cartesian_positions_angstrom": [[-5.327, 1.089, -15.592], [-2.045, 3.916, -15.562], [-4.471, -3.139, -15.537], [-1.241, -0.334, -15.541], [-2.9, 1.573, -14.225], [-6.086, -1.259, -14.16], [-6.951, 2.932, -14.128], [-3.642, 5.747, -14.065], [-3.614, -0.706, -12.966], [-4.555, 3.333, -12.969], [-0.614, 2.15, -12.879], [-7.57, 0.573, -12.869], [-1.523, 2.741, -10.79], [-3.31, -0.085, -10.78], [-4.789, 2.856, -10.755], [-6.587, 0.101, -10.773], [-4.888, -2.789, -10.656], [-3.204, 5.592, -10.685], [-0.028, 0.023, -10.666], [-3.179, 1.816, -10.199], [-6.482, 1.973, -10.12], [-5.011, -0.949, -10.126], [-1.659, 4.607, -10.113], [-1.588, -0.972, -10.138], [-4.859, 4.804, -10.111], [-6.382, -3.793, -9.98], [-3.228, 1.863, -8.216], [-4.883, -0.91, -8.147], [-6.46, 1.882, -8.14], [-1.612, 4.651, -8.134], [-1.63, -0.931, -8.13], [-4.86, 4.678, -8.117], [-6.475, -3.739, -8.027], [-3.233, 5.61, -7.53], [-1.624, 8.39, -7.501], [-4.842, -2.779, -7.498], [-3.249, 0.002, -7.536], [-4.834, 2.807, -7.532], [-6.496, 0.015, -7.509], [-1.639, 2.793, -7.492], [-4.852, -2.797, -5.517], [-6.481, 0.004, -5.53], [-3.242, 0.005, -5.55], [-4.852, 2.803, -5.546], [0.0, -0.005, -5.519], [-1.628, 2.805, -5.518], [-3.237, 5.611, -5.54], [-6.475, -3.74, -4.915], [-1.623, 4.678, -4.907], [-4.859, -0.928, -4.908], [-6.472, 1.874, -4.909], [-1.627, -0.937, -4.913], [-3.244, 1.864, -4.903], [-4.853, 4.672, -4.914], [-6.478, -3.74, -2.929], [-1.619, 4.675, -2.929], [-4.858, -0.935, -2.929], [-6.478, 1.87, -2.929], [-1.619, -0.935, -2.929], [-3.239, 1.87, -2.929], [-4.858, 4.675, -2.929], [-4.858, -2.805, -2.296], [-6.478, 0.0, -2.296], [-3.239, 0.0, -2.296], [-4.858, 2.805, -2.296], [0.0, 0.0, -2.296], [-1.619, 2.805, -2.296], [-3.239, 5.61, -2.296], [-4.858, -2.805, -0.316], [-6.478, 0.0, -0.316], [-3.239, 0.0, -0.316], [-4.858, 2.805, -0.316], [0.0, 0.0, -0.316], [-1.619, 2.805, -0.316], [-3.239, 5.61, -0.316], [-6.478, -3.74, 0.316], [-1.619, 4.675, 0.316], [-4.858, -0.935, 0.316], [-6.478, 1.87, 0.316], [-1.619, -0.935, 0.316], [-3.239, 1.87, 0.316], [-4.858, 4.675, 0.316], [-6.478, -3.74, 2.296], [-1.619, 4.675, 2.296], [-4.858, -0.935, 2.296], [-6.478, 1.87, 2.296], [-1.619, -0.935, 2.296], [-3.239, 1.87, 2.296], [-4.858, 4.675, 2.296], [-4.858, -2.805, 2.929], [-6.478, 0.0, 2.929], [-3.239, 0.0, 2.929], [-4.858, 2.805, 2.929], [0.0, 0.0, 2.929], [-1.619, 2.805, 2.929], [-3.239, 5.61, 2.929], [-4.858, -2.803, 4.926], [-6.477, -0.0, 4.919], [-3.237, -0.001, 4.93], [-4.86, 2.806, 4.929], [0.0, 0.003, 4.92], [-1.618, 2.808, 4.929], [-3.24, 5.611, 4.92], [-6.476, -3.742, 5.516], [-1.62, 4.683, 5.514], [-4.862, -0.935, 5.516], [-6.484, 1.865, 5.513], [-1.612, -0.938, 5.514], [-3.239, 1.87, 5.515], [-4.857, 4.678, 5.516], [-4.864, -0.931, 7.523], [-6.476, -3.744, 7.523], [-4.854, 4.68, 7.522], [-6.497, 1.856, 7.515], [-1.62, 4.7, 7.515], [-1.595, -0.944, 7.515], [-3.239, 1.871, 7.536], [-3.221, -0.025, 8.057], [-1.606, 2.833, 8.059], [-4.889, 2.803, 8.058], [-3.239, 5.612, 8.133], [-6.474, -5.609, 8.133], [-6.479, -0.0, 8.136], [-4.858, -2.803, 8.102], [-3.244, 1.87, 10.418], [-3.17, -0.013, 10.079], [-1.646, 2.874, 10.081], [-4.909, 2.754, 10.08], [-3.272, 5.622, 10.148], [-6.452, -5.582, 10.148], [-6.475, -0.028, 10.15], [-4.861, -2.8, 10.108], [-1.579, -0.923, 10.788], [-1.653, 4.705, 10.795], [-6.492, 1.832, 10.801], [-4.887, 4.649, 10.723], [-6.493, -3.701, 10.727], [-4.826, -0.939, 10.728], [-1.633, 6.568, 13.247], [-4.16, -0.501, 13.339], [-4.867, 3.88, 13.34], [-0.713, 2.302, 13.339], [-5.694, 1.502, 14.473], [-2.363, 4.204, 14.48], [-1.69, -0.023, 14.476], [-4.866, -2.778, 14.691], [-7.335, 3.274, 15.905], [-6.482, -0.864, 15.909], [-4.013, 6.074, 15.906], [-3.247, 1.894, 15.869], [-4.863, -2.782, 17.378], [-1.631, 0.029, 17.291], [-5.666, 1.43, 17.296], [-2.437, 4.222, 17.304], [-4.058, -0.44, 18.688], [-0.826, 2.361, 18.688], [-4.868, 3.76, 18.691], [-1.63, 6.567, 18.688], [-4.881, -2.781, 20.109], [-1.634, 0.025, 20.064], [-5.68, 1.424, 20.077], [-2.455, 4.231, 20.091], [-4.063, 6.099, 21.484], [-7.298, 3.291, 21.476], [-3.248, 1.895, 21.482], [-6.499, -0.911, 21.48], [-4.875, -2.798, 22.871], [-1.614, 0.017, 22.836], [-5.677, 1.436, 22.867], [-2.458, 4.246, 22.903]]}, "structure_relaxed_in_r2scan": {"lattice_angstrom": [[-1.619, 8.415, 0.0], [-6.478, -5.61, 0.0], [1.23, -1.524, 39.788]], "species": ["Bi", "Bi", "Bi", "Bi", "Rh", "Rh", "Rh", "Rh", "Bi", "Bi", "Bi", "Bi", "O", "O", "O", "O", "O", "O", "O", "Zn", "Zn", "Zn", "Zn", "Zn", "Zn", "Zn", "O", "O", "O", "O", "O", "O", "O", "Zn", "Zn", "Zn", "Zn", "Zn", "Zn", "Zn", "O", "O", "O", "O", "O", "O", "O", "Zn", "Zn", "Zn", "Zn", "Zn", "Zn", "Zn", "O", "O", "O", "O", "O", "O", "O", "Zn", "Zn", "Zn", "Zn", "Zn", "Zn", "Zn", "O", "O", "O", "O", "O", "O", "O", "Zn", "Zn", "Zn", "Zn", "Zn", "Zn", "Zn", "O", "O", "O", "O", "O", "O", "O", "Zn", "Zn", "Zn", "Zn", "Zn", "Zn", "Zn", "O", "O", "O", "O", "O", "O", "O", "Zn", "Zn", "Zn", "Zn", "Zn", "Zn", "Zn", "O", "O", "O", "O", "O", "O", "O", "Zn", "Zn", "Zn", "Zn", "Zn", "Zn", "Zn", "Zn", "O", "O", "O", "O", "O", "O", "O", "Zn", "Zn", "Zn", "Zn", "Zn", "Zn", "Bi", "Bi", "Bi", "Bi", "Rh", "Rh", "Rh", "Rh", "Bi", "Bi", "Bi", "Bi", "Rh", "Rh", "Rh", "Rh", "Bi", "Bi", "Bi", "Bi", "Rh", "Rh", "Rh", "Rh", "Bi", "Bi", "Bi", "Bi", "Rh", "Rh", "Rh", "Rh"], "cartesian_positions_angstrom": [[-5.305, 1.118, -15.577], [-2.027, 3.935, -15.545], [-4.46, -3.103, -15.539], [-1.228, -0.297, -15.541], [-2.886, 1.582, -14.16], [-6.063, -1.243, -14.119], [-6.946, 2.948, -14.083], [-3.613, 5.754, -14.047], [-3.594, -0.724, -12.961], [-4.544, 3.355, -12.959], [-0.562, 2.131, -12.887], [-7.588, 0.576, -12.88], [-1.509, 2.719, -10.801], [-3.322, -0.102, -10.789], [-4.785, 2.856, -10.769], [-6.611, 0.104, -10.783], [-4.898, -2.79, -10.636], [-3.208, 5.582, -10.629], [-0.033, 0.022, -10.644], [-3.174, 1.807, -10.229], [-6.479, 1.976, -10.13], [-5.032, -0.943, -10.132], [-1.659, 4.586, -10.113], [-1.592, -0.977, -10.132], [-4.87, 4.803, -10.098], [-6.388, -3.796, -9.952], [-3.229, 1.859, -8.23], [-4.89, -0.909, -8.146], [-6.459, 1.878, -8.142], [-1.61, 4.642, -8.125], [-1.634, -0.931, -8.115], [-4.866, 4.673, -8.098], [-6.477, -3.741, -8.002], [-3.232, 5.607, -7.542], [-1.621, 8.384, -7.503], [-4.843, -2.774, -7.497], [-3.254, 0.003, -7.544], [-4.831, 2.8, -7.539], [-6.5, 0.015, -7.513], [-1.648, 2.786, -7.491], [-4.852, -2.796, -5.507], [-6.482, 0.004, -5.527], [-3.244, 0.004, -5.548], [-4.85, 2.799, -5.544], [0.001, -0.009, -5.512], [-1.63, 2.802, -5.51], [-3.236, 5.609, -5.538], [-6.475, -3.742, -4.924], [-1.623, 4.677, -4.915], [-4.86, -0.926, -4.914], [-6.471, 1.874, -4.915], [-1.628, -0.938, -4.922], [-3.244, 1.862, -4.908], [-4.851, 4.671, -4.923], [-6.478, -3.74, -2.929], [-1.619, 4.675, -2.929], [-4.858, -0.935, -2.929], [-6.478, 1.87, -2.929], [-1.619, -0.935, -2.929], [-3.239, 1.87, -2.929], [-4.858, 4.675, -2.929], [-4.858, -2.805, -2.296], [-6.478, 0.0, -2.296], [-3.239, 0.0, -2.296], [-4.858, 2.805, -2.296], [0.0, 0.0, -2.296], [-1.619, 2.805, -2.296], [-3.239, 5.61, -2.296], [-4.858, -2.805, -0.316], [-6.478, 0.0, -0.316], [-3.239, 0.0, -0.316], [-4.858, 2.805, -0.316], [0.0, 0.0, -0.316], [-1.619, 2.805, -0.316], [-3.239, 5.61, -0.316], [-6.478, -3.74, 0.316], [-1.619, 4.675, 0.316], [-4.858, -0.935, 0.316], [-6.478, 1.87, 0.316], [-1.619, -0.935, 0.316], [-3.239, 1.87, 0.316], [-4.858, 4.675, 0.316], [-6.478, -3.74, 2.296], [-1.619, 4.675, 2.296], [-4.858, -0.935, 2.296], [-6.478, 1.87, 2.296], [-1.619, -0.935, 2.296], [-3.239, 1.87, 2.296], [-4.858, 4.675, 2.296], [-4.858, -2.805, 2.929], [-6.478, 0.0, 2.929], [-3.239, 0.0, 2.929], [-4.858, 2.805, 2.929], [0.0, 0.0, 2.929], [-1.619, 2.805, 2.929], [-3.239, 5.61, 2.929], [-4.858, -2.804, 4.908], [-6.475, -0.001, 4.904], [-3.236, 0.001, 4.913], [-4.859, 2.803, 4.913], [0.001, 0.003, 4.904], [-1.621, 2.807, 4.913], [-3.241, 5.609, 4.904], [-6.476, -3.74, 5.519], [-1.62, 4.683, 5.516], [-4.86, -0.935, 5.519], [-6.484, 1.866, 5.517], [-1.612, -0.938, 5.517], [-3.239, 1.871, 5.526], [-4.858, 4.677, 5.52], [-4.857, -0.934, 7.5], [-6.478, -3.736, 7.5], [-4.86, 4.675, 7.501], [-6.499, 1.86, 7.495], [-1.618, 4.701, 7.494], [-1.597, -0.947, 7.494], [-3.24, 1.871, 7.521], [-3.219, -0.027, 8.078], [-1.606, 2.837, 8.078], [-4.892, 2.803, 8.081], [-3.244, 5.606, 8.136], [-6.478, -5.6, 8.138], [-6.472, -0.0, 8.138], [-4.859, -2.803, 8.123], [-3.239, 1.869, 10.436], [-3.149, -0.015, 10.074], [-1.653, 2.89, 10.074], [-4.914, 2.738, 10.078], [-3.286, 5.599, 10.122], [-6.461, -5.557, 10.124], [-6.446, -0.032, 10.124], [-4.859, -2.8, 10.101], [-1.559, -0.948, 10.779], [-1.636, 4.732, 10.783], [-6.518, 1.831, 10.785], [-4.896, 4.638, 10.761], [-6.496, -3.682, 10.763], [-4.804, -0.943, 10.76], [-1.633, 6.562, 13.217], [-4.133, -0.49, 13.364], [-4.878, 3.855, 13.369], [-0.737, 2.327, 13.365], [-5.704, 1.472, 14.589], [-2.392, 4.225, 14.597], [-1.663, -0.02, 14.59], [-4.869, -2.781, 14.747], [-7.334, 3.262, 15.953], [-6.495, -0.874, 15.952], [-4.026, 6.073, 15.958], [-3.25, 1.881, 15.891], [-4.886, -2.822, 17.419], [-1.636, 0.007, 17.367], [-5.679, 1.414, 17.378], [-2.449, 4.196, 17.377], [-4.064, -0.46, 18.682], [-0.831, 2.345, 18.7], [-4.874, 3.745, 18.702], [-1.636, 6.552, 18.687], [-4.864, -2.781, 20.149], [-1.638, 0.01, 20.114], [-5.691, 1.4, 20.13], [-2.454, 4.228, 20.134], [-4.053, 6.115, 21.516], [-7.288, 3.306, 21.495], [-3.246, 1.913, 21.509], [-6.498, -0.896, 21.51], [-4.871, -2.747, 22.892], [-1.592, 0.067, 22.868], [-5.652, 1.482, 22.904], [-2.451, 4.286, 22.924]]}}], "notes_on_the_results": {"notes": ["at electron barriers under 0.37 eV the Fermi level is inside r²SCAN's own conduction band, whose electrons may hold the barrier up", "the search could add or remove atoms at the chemical potentials given, as if from a reservoir, and the interface energy includes what that gained; had the two crystals been their only source, with pure elements left over, the same cells would give 1.37 J/m², or less if those elements reacted in turn"]}, "run_times": ["structure search with the learned potential PET-MAD, 2 runs (170 to 186 atoms): 699 to 880 s each on 16 vCPUs (AMD EPYC).", "r²SCAN relaxation in our DFT code, 2 runs (170 to 186 atoms): 249 to 1,025 s each on 16 vCPUs (Intel Xeon).", "r²SCAN single point in our DFT code (186 atoms): 3,843 s on 16 vCPUs (Intel Xeon).", "r²SCAN single point in our DFT code (170 atoms): 316 s on 16 vCPUs (Intel Xeon)."]}